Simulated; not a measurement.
{"formula": "Sr3BiN", "space_group": "Pm-3m", "property": "effective masses", "method": {"name": "r²SCAN+rVV10 without spin–orbit coupling or phonons, as the bare bands' conductivity masses, averaged over each edge's carriers at 300 K", "program": "The DFT code and BoltzTraP2 26.3.1", "known_error": "Without spin–orbit coupling, masses in compounds of Tl, Pb, Bi, Po or At can be far off, and in our tests on two lead chalcogenides were about four times the measured ones or more."}, "notes": ["The distance to the next band is the least at one k-point, among the states within 0.1 eV of the edge.", "Spin–orbit coupling on its heavy atoms can change the masses markedly.", "Spin–orbit coupling splits a degenerate valence top, and in our tests on nine cubic crystals made the holes' density-of-states mass 1.8 times lighter.", "The remaining notes are on the crystal's structure and ground state.", "The ground state's two gaps alone don't show whether spin–orbit coupling has inverted the bands.", "Without spin–orbit coupling, the gap in r²SCAN+rVV10 of a compound of Pb, Bi or Po can be far wider than the real one, as it is in PbTe and Bi₂Te₃.", "With spin–orbit coupling a gap in r²SCAN+rVV10 is usually too narrow, unless the bands are inverted, so it needn't be nearer the real one than the gap without."], "caution": "Some of these results are doubtful; see the notes after them.", "values": {"electron_mass_mₑ": 0.28, "electron_density_of_states_mass_mₑ": 0.48, "effective_density_of_conduction_states_at_300_K_per_cm3": 8.5e+18, "conduction_bottom_at": "Γ", "distance_to_the_next_conduction_band_eV": 0.0, "hole_mass_mₑ": 0.4, "hole_density_of_states_mass_mₑ": 0.72, "effective_density_of_valence_states_at_300_K_per_cm3": 1.5e+19, "valence_top_at": "Γ", "distance_to_the_next_valence_band_eV": 0.0}, "structure": {"cell": {"a": 5.199}, "sites": [["Sr", "3c", 0, 0.5, 0.5], ["Bi", "1a", 0, 0, 0], ["N", "1b", 0.5, 0.5, 0.5]], "relaxed_in": "r²SCAN+rVV10", "starting_structure": "a calculated one from the Materials Project"}, "ground_state": {"method": "r²SCAN+rVV10", "program": "dft", "energy_above_hull_meV_per_atom": 0, "magnetic_order": "none"}, "notes_on_the_results": {"notes": ["Two bands meet at the conduction bottom.", "Three bands meet at the valence top.", "Spin–orbit coupling may invert these bands, which would make these masses false.", "The remaining notes are on the crystal's structure and ground state.", "Learned potentials relaxed some other structures of this formula and put them higher, and DFT didn't calculate them, so one may still be lower."]}, "run_times": {"this_property": ["r²SCAN+rVV10 single point with band energies, 4 runs (5 atoms, 256 k-points): from 3 s (bands at 28 k-points) to 5 s (bands at 64 k-points) on 4 vCPUs (AMD EPYC), summing to 16 s.", "r²SCAN+rVV10 single point with band energies, 2 runs (5 atoms, 256 k-points, bands at 320 k-points): 7 s each on 16 vCPUs (AMD EPYC).", "BoltzTraP2, band interpolation and Boltzmann transport (5 atoms, 6 bands, 167 irreducible k-points): 8 s on 4 vCPUs (Intel Xeon).", "Together these used 5.3 vCPU-minutes."]}}